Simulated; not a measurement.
{"formula": "Y2RhAs2", "space_group": "P6_3/mmc", "property": "orbital make-up of the electronic states", "method": {"name": "r²SCAN, with Löwdin's projections of the states", "program": "our DFT code", "known_error": "In our tests on 61 crystals, our DFT code and VASP agreed within 0.05 eV on a centre and 1 point on a share nine times in ten, but another choice of orbitals often changes a share by 10 to 60% of itself, and typically moves a centre by 0.1 eV, or by 0.3 for an early metal's d and 0.7 for a metal's p."}, "notes": ["Our DFT code projects the states on free atoms' orbitals, made orthogonal by Löwdin's method, and our own script averages over energy, so counts and shares are approximate.", "A shell's centre is the mean energy of the middle 80% of its filled states, over all its element's atoms, and its marks are the means around their 10% and 90% points. Its count includes its share of the bonds, so a formally empty shell has one too.", "Energies are from the Fermi level, and states are counted down to −12 eV, or −17 for Y 4d, As 4s and As 4p. A shell may have gaps between its marks, so its centre is a mean and needn't be a level. Weight in a distant band can pull a mark far out, and the centre too.", "Densities of states are of both spins, and are converged to about 5%, except beside narrow peaks and in dips. Those at the Fermi level are averaged over about 0.1 eV, so beside a steep edge they take in its tail.", "The rest of the states lies in shells that aren't named, such as most elements' outer s, or in no orbital, as between the atoms. Most metals' empty p shells aren't projected on, so their neighbours' counts and shares take in part of that weight.", "The d shell of Y is wide enough to take in part of the neighbours' states, so its weight in the filled states and at the Fermi level can be too high."], "structure": {"cell": {"a": 4.158, "c": 14.663}, "sites": [["Y", "4f", "1/3", "2/3", 0.6149], ["Rh", "2b", 0, 0, 0.25], ["As", "2a", 0, 0, 0], ["As", "2c", "1/3", "2/3", 0.25]], "relaxed_in": "r²SCAN", "starting_structure": "a calculated one from the Alexandria database"}, "values": {"filled_shells": {"Y 4d": {"electrons_per_atom": 1.9, "centre_eV": null, "lower_mark_eV": null, "upper_mark_eV": -0.4}, "Rh 4d": {"electrons_per_atom": 8.5, "centre_eV": -2.2, "lower_mark_eV": -4.6, "upper_mark_eV": -0.4}, "As 4s": {"electrons_per_atom": 1.5, "centre_eV": -10.88, "lower_mark_eV": -11.8, "upper_mark_eV": -9.1}, "As 4p": {"electrons_per_atom": 3.9, "centre_eV": -2.86, "lower_mark_eV": -4.9, "upper_mark_eV": -0.7}}, "states_at_the_fermi_level_per_eV_per_atom": 0.56, "mean_states_per_eV_per_atom_in_ranges_from_the_fermi_level": {"−1.5 to 0 eV": 0.73, "−0.3 to 0 eV": 0.98, "0 to 0.3 eV": 0.27, "0 to 1.5 eV": 0.35}, "shares_at_the_fermi_level_percent": {"Rh 4d": 44, "As 4p": 27, "Y 4d": 24, "As 4s": 1, "the rest": 4}, "states_at_the_fermi_level_per_eV_per_atom_of_its_element": {"Y 4d": 0.34, "Rh 4d": 1.25, "As 4s": 0.008, "As 4p": 0.38}}, "ground_state": {"method": "r²SCAN", "program": "our DFT code", "energy_above_hull_meV_per_atom": 92, "magnetic_order": "none"}, "notes_on_the_results": {"notes": ["Part of Y 4d lies far down, among the s bands, which pull its lower mark down to −8.3 eV, and can pull its centre too, which comes out at −2.60 eV, so neither is given as a value.", "Within 1.5 eV of the Fermi level the density of states, per eV and atom and averaged over about 0.1 eV, is highest (1.06) at −0.20 eV. Within 1.5 eV of the Fermi level it is lowest (0.18) at +0.25 eV."]}, "run_times": {"this_property": ["Our DFT code, r²SCAN single point with density of states (10 atoms, 300 k-points, 1,620-point k-mesh for the density of states): 21 s on 16 vCPUs (Intel Xeon)."]}}